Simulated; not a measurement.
{"formula": "LiHfO(PO4)", "space_group": "C2/c", "property": "refractive index and optical absorption", "method": {"name": "r²SCAN by independent particles, moved to HSE06's gap, without excitons, local fields, phonons or spin–orbit coupling", "program": "dft", "known_error": "In our tests on 54 crystals with direct gaps over 1.2 eV, it missed the refractive index measured below the gap by 3% on average, while Abbe numbers were about a quarter too high, and absorption near the edge was often only half the measured."}, "notes": ["The onsets share the error of HSE06's gap. In our tests on 19 crystals other than halides to which it gave over 6 eV, HSE06 missed the measured gap, mostly an edge of absorption, by 0.65 eV on average, and was usually too narrow.", "The remaining notes are on the crystal's structure and ground state.", "The gap in r²SCAN is typically 20 to 30% too narrow, by our tests."], "structure": {"cell": {"a": 7.548, "b": 7.986, "c": 7.51, "beta": 118.8}, "sites": [["Li", "4e", 0, 0.3186, 0.25], ["Hf", "4a", 0, 0, 0], ["P", "4e", 0, 0.6392, 0.25], ["O", "4e", 0, 0.0879, 0.25], ["O", "8f", 0.018, 0.2511, 0.5917], ["O", "8f", 0.1813, 0.4811, 0.8527]], "relaxed_in": "r²SCAN", "starting_structure": "a calculated one from the Alexandria database"}, "values": {"refractive_index_at_long_wavelengths": 1.71, "electronic_permittivity": 2.91, "refractive_index_at_589_nm": 1.72, "refractive_index_at_589_nm_by_polarisation": {"perpendicular to the bc plane": 1.67, "along b": 1.71, "along c": 1.79}, "birefringence_at_long_wavelengths": 0.108, "birefringence_at_589_nm": 0.116, "abbe_number": 57, "onset_of_direct_absorption_at_1_per_μm_eV": 7.06, "onset_above_band_gap_eV": 0.29, "onset_of_direct_absorption_at_10_per_μm_eV": 7.31, "direct_absorption_at_589_nm_per_μm": 0, "efficiency_of_an_ideal_solar_cell_0.5_μm_thick_by_direct_absorption_percent": 0.0}, "ground_state": {"method": "r²SCAN", "program": "dft", "energy_above_hull_meV_per_atom": 38, "magnetic_order": "none"}, "notes_on_the_results": {"notes": ["Every transition is moved up by 1.24 eV, which makes the least direct gap 6.80 eV, as in HSE06. The band gap in HSE06 is 6.78 eV, and without phonons nothing is absorbed between the two.", "The transition across r²SCAN's least direct gap, at Γ, is weak: its Kane energy 2|p|²/m is 0.01 eV, as a mean over polarisations. The first transition at that point whose mean Kane energy is 1 eV or more lies 0.52 eV higher.", "Some polarisation reaches 1 per μm at 6.97 eV, and at 7.15 eV all of them do, a spread of 0.17 eV. The first polarisation lies at 44° from c and the last at 14° from c, 58° apart.", "Up to 14 eV, the mean ε₂, smoothed by 0.1 eV, has peaks of 2.1 at 7.5 eV, 5.3 at 8.3 eV and 3.3 at 12.4 eV."]}, "run_times": {"this_property": ["HSE06 single point with band energies (16 atoms, 30 k-points, bands at 6 k-points): 21 s on 16 vCPUs (Intel Xeon).", "r²SCAN single point with independent-particle optics (16 atoms, 100 k-points, 122 bands, k·p interpolation between the k-points): 1.8 min on 4 vCPUs (Intel Xeon).", "r²SCAN single point with independent-particle optics (16 atoms, 100 k-points, 1 k-point for the optics, 42 empty bands): 39 s on 4 vCPUs (Intel Xeon).", "Together these used 16 vCPU-minutes."]}}